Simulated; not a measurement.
{"formula": "SrLa2Te4", "space_group": "I-42d", "property": "spin–orbit splittings at the band edges", "method": {"name": "r²SCAN with spin–orbit coupling", "program": "dft", "known_error": "In our tests on 11 semiconductors with no atom heavier than tellurium, r²SCAN's split-off energies were typically 5% under the measured ones (in Carrier and Wei, arXiv:cond-mat/0403409), while its gaps are usually too narrow, and its spin splittings have had only one test against measurement (Sakano et al., arXiv:1205.3005)."}, "notes": ["The bands, and so the gap, were made self-consistent with spin–orbit coupling, with no atom moved.", "The remaining notes are on the crystal's structure and ground state.", "The gap in r²SCAN+rVV10 is typically 20 to 30% too narrow, by our tests.", "With spin–orbit coupling a gap in r²SCAN+rVV10 is usually too narrow, so it needn't be nearer the real one than the gap without."], "structure": {"cell": {"a": 9.743, "c": 9.747}, "sites": [["Sr", "4a", 0, 0, 0], ["La", "8d", 0.3722, 0.25, 0.125], ["Te", "16e", 0.0759, 0.1741, 0.3049]], "relaxed_in": "r²SCAN+rVV10", "starting_structure": "a calculated one, made by putting other elements into a structure from the Materials Project or the Crystallography Open Database and relaxing it with the learned potential PET-OMat"}, "values": {"r²SCAN_gap_without_the_coupling_eV": 1.64, "r²SCAN_gap_with_the_coupling_eV": 1.38, "valence_top_at": "Γ", "conduction_bottom_at": "Γ", "valence_spin_splitting_meV": 0, "valence_spin_splitting_coefficient_α_eV_Å": "under 0.05", "conduction_spin_splitting_meV": 0, "conduction_spin_splitting_coefficient_α_eV_Å": 0.06}, "ground_state": {"method": "r²SCAN+rVV10", "program": "dft", "energy_above_hull_meV_per_atom": 0, "magnetic_order": "none"}, "notes_on_the_results": {"notes": ["Without the coupling, neither edge is a threefold level that lies clear of the other bands, so no split-off energy is given.", "Spins at the valence edge: the band's two branches lie within 1 meV of each other. Near Γ they have no splitting that is linear in k, or one with a coefficient under 0.05 eV Å.", "Spins at the conduction edge: the band's two branches lie within 1 meV of each other. Near Γ they part by 2αk, with a linear coefficient α of 0.06 eV Å across [0 0 1] and next to nothing along it. The spins turn the opposite way to k as k goes round the point, in Dresselhaus's pattern. Their component along any one axis makes up at most 50% of their squared length, with each direction of k weighted by its splitting squared. Rashba's pattern makes up 0% of the spins' squared length, with the same weights."]}, "run_times": {"this_property": ["r²SCAN single point, 2 runs (14 atoms): 15 s (3×3×3 k-mesh) and 36 s (5×5×5 k-mesh) on 4 vCPUs (AMD EPYC).", "r²SCAN single point with band energies, 4 runs (14 atoms, 3×3×3 k-mesh): from 14 s (bands at 9 k-points) to 32 s (bands at 42 k-points) on 4 vCPUs (Intel Xeon 6975P-C), summing to 93 s.", "r²SCAN single point with band energies (14 atoms, 3×3×3 k-mesh, bands at 12 k-points): 14 s on 16 vCPUs (Intel Xeon).", "r²SCAN+SOC single point with band energies (14 atoms, 3×3×3 k-mesh, with a search for the band edges over many further k-points): 1.9 min on 16 vCPUs (AMD EPYC).", "Together these used 44 vCPU-minutes."]}}